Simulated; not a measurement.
{"material": "amorphous SiO₂/largely crystalline HfO₂ with an oxide layer of Y", "family": "dipole layers between amorphous silica and largely crystalline hafnia", "design": {"dopant": "Y", "codopant": null, "share": 50}, "added_cations_1e14_per_cm2": {"Y": 7.26}, "method": "Learned potentials made this structure. NEP89 quenched the two films, and PET-MAD relaxed them, and then, with every mass set to 25 u, melted the middle of the stack at 5000 K, held it at 3200 K for 4.5 ps, cooled it to 1400 K in 9 ps and then to 100 K, and relaxed it. r²SCAN at 500 eV (PAW, Γ point, dipole correction) then relaxed it for up to 12 steps, towards 0.12 eV/Å. Atoms tagged 0 stayed where the potentials put them, and those tagged 2 moved as one body. The undoped stacks' and crystalline oxides' values were calculated beforehand in the DFT code, with the same PAW files. A threshold shift is the vacuum step of a blank, which is the same stack with a layer of HfO₂, less this stack's.", "check_against_measurements": "This method missed its check: for six elements, differences between mean shifts were 0.32 V off, where 0.25 was allowed and predicting no change gives 0.44. That supports a large change's direction, and not its size. The other quantities are unchecked. Measured with Y alone, in other stacks: −0.14 V for 0.1 nm of its oxide, and −0.22 V for 0.7 nm (Zheng et al., IEEE Transactions on Electron Devices, 2022).", "limits": "There is no silicon channel, gate metal or fixed charge, and the layer was put at the interface by hand. The potentials have no explicit long-range electrostatics. PET-MAD's energies favour large dipoles more than r²SCAN's do, so it probably exaggerates differences between layers. The slab's free faces can set its gap. The melt's height is fixed by an assumed volume for each oxide, which the added thickness mostly repeats.", "note": "This is one small glass. Its step scatters from glass to glass by 0.6 to 1.2 V, depending on the layer, so only the mean of many is a prediction. A state's shares are as the DFT code divides it among the atoms, and another division would give other shares.", "zero_of_the_shifts": "The blank only adds HfO₂ to HfO₂, which should shift nothing, yet its vacuum step lies 0.26 ± 0.05 V from that of the stack with no layer, for an unknown cause. So the zero of these shifts is unsure by about that much, and those from the blank were mostly more negative than the measured ones.", "threshold_shift_of_all_cells_V": {"mean": -0.468, "standard_error": 0.07, "cells": 128, "mean_from_the_stack_with_no_layer": -0.203}, "r2SCAN": {"vacuum_step_hafnia_less_silica_eV": 0.079, "slab_gap_eV": 3.999, "highest_filled_state_shares": {"Si": 0.0, "O": 0.95, "Hf": 0.05, "Y": 0.0}, "lowest_empty_state_shares": {"Si": 0.19, "O": 0.62, "Hf": 0.05, "Y": 0.14}, "threshold_shift_V": -2.054, "largest_force_left_eV_per_angstrom": 0.277, "dopants": {"Y": {"effective_coordination_number": 5.11, "oxygen_bond_angstrom": 2.251, "share_of_its_oxygens_on_Si": 0.42, "share_of_its_oxygens_on_Hf": 0.61}}, "Si_O_Si_bridges": 43, "oxygens_on_one_Si": 10, "O_O_bonds": 0}, "structure_from_the_learned_potentials": {"cell_angstrom": [10.5, 10.5, 29.0], "elements": "Si Si O O O Si O Si Si O O Si O O Si O O O O O O Si O O Si Si Si Si O O O Si O O O O Si O Si O O O O O Si O O O Si O O Si O Si O O Si O O O Si O Si O O O O O Si O Si O O O O Hf O Hf O Hf O O Hf O Hf Hf O O Hf O O O Hf O Hf O Hf O O O Hf O Hf O Hf Hf O Hf O O O O O O O O O O O O Hf O O O O Hf Hf O O Hf O O O Hf Hf Hf O Hf O O Hf O O O O O Y Y Y O Y O O O Y O O O O Y Y O Y O", "tags": "01101100010001111011011010111101100111011111110010010011101000001100010021211111222212222112121221111122111221211121212122121212122221222111221111111111111111111111", "positions_angstrom": [[5.265, 9.789, 6.14], [7.443, 5.79, 9.141], [2.563, 7.159, 15.673], [4.364, 3.748, 6.545], [8.429, 5.115, 10.241], [3.002, 2.675, 13.447], [2.082, 4.79, 7.196], [4.171, 7.804, 8.154], [0.012, 1.104, 6.867], [4.413, 10.275, 11.789], [4.382, 6.175, 7.873], [0.307, 8.926, 5.876], [2.952, 1.602, 7.35], [9.969, 1.123, 11.641], [9.638, 7.527, 11.051], [10.174, 2.556, 13.919], [5.689, 7.72, 12.146], [5.263, 8.869, 7.518], [10.383, 3.709, 11.389], [10.213, 8.584, 12.086], [6.665, 4.502, 8.666], [3.345, 9.717, 10.66], [1.772, 2.912, 9.098], [0.81, 10.486, 5.979], [1.094, 8.937, 12.818], [8.231, 9.89, 6.113], [3.098, 7.615, 14.215], [6.82, 7.994, 11.003], [4.23, 3.363, 12.672], [2.057, 9.406, 11.605], [0.596, 0.721, 8.365], [5.875, 6.615, 13.309], [1.811, 2.218, 12.426], [3.448, 6.298, 5.504], [4.139, 8.991, 5.214], [8.162, 7.283, 11.643], [4.465, 10.375, 13.423], [7.793, 2.062, 9.373], [2.056, 1.378, 8.683], [1.762, 7.475, 13.302], [9.434, 8.419, 9.654], [3.657, 1.197, 14.048], [6.495, 6.985, 9.735], [6.181, 5.146, 12.8], [10.006, 4.779, 10.259], [6.744, 2.663, 13.35], [1.498, 8.148, 5.085], [10.365, 4.466, 8.672], [0.168, 2.376, 12.358], [6.758, 9.815, 5.454], [2.825, 8.132, 7.295], [6.512, 3.024, 9.372], [8.307, 6.558, 7.965], [2.994, 7.885, 5.688], [3.86, 8.452, 9.697], [2.872, 0.439, 9.699], [5.82, 3.577, 12.441], [8.932, 0.849, 6.504], [3.605, 9.131, 14.072], [9.318, 9.075, 5.186], [3.603, 5.219, 6.765], [0.397, 2.699, 6.757], [4.455, 2.186, 7.152], [5.073, 0.924, 6.315], [6.026, 3.335, 10.871], [0.09, 6.266, 10.721], [5.297, 2.321, 8.551], [10.45, 8.149, 7.294], [1.056, 3.74, 7.866], [7.088, 9.517, 10.675], [9.045, 8.014, 8.124], [8.076, 9.159, 7.546], [2.055, 5.593, 23.856], [2.137, 4.426, 20.202], [9.05, 5.593, 23.852], [8.962, 8.472, 18.421], [3.99, 9.803, 18.14], [3.846, 5.88, 19.8], [9.978, 10.274, 18.01], [7.302, 0.489, 19.781], [9.044, 2.783, 23.912], [2.049, 0.342, 23.862], [0.301, 1.634, 23.49], [0.305, 0.381, 21.906], [9.102, 3.108, 18.679], [9.057, 9.472, 22.392], [9.055, 0.344, 23.863], [0.301, 3.107, 22.103], [3.802, 6.882, 23.488], [3.7, 4.754, 17.989], [4.374, 6.595, 14.043], [5.552, 8.032, 23.915], [7.327, 5.808, 19.79], [5.548, 0.342, 23.848], [2.27, 8.676, 18.424], [7.31, 0.375, 21.905], [2.053, 4.22, 22.384], [9.133, 4.461, 20.265], [0.376, 7.578, 17.981], [1.721, 9.719, 16.754], [7.07, 9.029, 15.372], [7.752, 4.601, 18.159], [9.048, 4.218, 22.386], [7.288, 5.629, 21.906], [0.374, 5.902, 19.701], [5.546, 3.348, 17.935], [2.063, 6.984, 19.884], [5.545, 4.222, 22.388], [2.055, 2.785, 23.912], [9.142, 6.965, 19.846], [2.052, 8.035, 23.914], [8.956, 1.665, 20.112], [1.744, 9.734, 20.027], [3.848, 2.229, 18.416], [7.307, 8.353, 22.103], [5.623, 8.234, 16.462], [5.548, 5.59, 23.866], [8.949, 9.613, 20.234], [3.79, 0.373, 21.9], [7.016, 2.186, 18.714], [5.553, 9.464, 22.385], [5.545, 2.783, 23.912], [5.576, 7.014, 20.044], [3.803, 8.349, 22.095], [7.252, 9.751, 18.129], [3.797, 1.633, 23.482], [2.142, 3.28, 18.456], [3.799, 3.097, 22.087], [5.576, 4.454, 19.974], [7.302, 6.882, 23.49], [0.305, 8.353, 22.093], [0.307, 5.63, 21.901], [7.295, 3.103, 22.093], [0.112, 0.442, 19.831], [0.305, 6.886, 23.484], [2.054, 9.471, 22.386], [3.807, 5.626, 21.904], [5.563, 8.563, 18.609], [0.637, 2.213, 19.181], [8.739, 8.114, 16.285], [7.298, 1.636, 23.484], [9.057, 8.033, 23.915], [1.658, 2.17, 16.697], [8.348, 0.099, 15.377], [9.923, 5.738, 15.481], [5.911, 10.247, 14.145], [0.379, 7.686, 15.699], [3.564, 0.85, 16.671], [8.699, 0.346, 10.161], [5.529, 1.965, 16.422], [7.357, 1.99, 15.23], [2.45, 3.657, 14.58], [7.278, 7.146, 18.2], [9.239, 2.607, 16.625], [0.004, 0.571, 16.006], [0.678, 9.624, 14.217], [5.971, 4.719, 16.349], [5.75, 9.76, 20.259], [3.87, 7.302, 18.235], [4.401, 6.188, 16.416], [7.896, 5.926, 16.332], [6.958, 7.137, 14.416], [0.468, 3.821, 15.526], [0.407, 4.575, 18.087]]}, "structure_after_r2SCAN": {"cell_angstrom": [10.5, 10.5, 29.0], "elements": "Si Si O O O Si O Si Si O O Si O O Si O O O O O O Si O O Si Si Si Si O O O Si O O O O Si O Si O O O O O Si O O O Si O O Si O Si O O Si O O O Si O Si O O O O O Si O Si O O O O Hf O Hf O Hf O O Hf O Hf Hf O O Hf O O O Hf O Hf O Hf O O O Hf O Hf O Hf Hf O Hf O O O O O O O O O O O O Hf O O O O Hf Hf O O Hf O O O Hf Hf Hf O Hf O O Hf O O O O O Y Y Y O Y O O O Y O O O O Y Y O Y O", "tags": "01101100010001111011011010111101100111011111110010010011101000001100010021211111222212222112121221111122111221211121212122121212122221222111221111111111111111111111", "positions_angstrom": [[5.265, 9.789, 6.14], [7.437, 5.793, 9.137], [2.522, 6.97, 15.531], [4.364, 3.748, 6.545], [8.416, 5.101, 10.234], [3.103, 2.63, 13.448], [2.082, 4.79, 7.196], [4.171, 7.804, 8.154], [0.012, 1.104, 6.867], [4.417, 10.204, 11.747], [4.382, 6.175, 7.873], [0.307, 8.926, 5.876], [2.952, 1.602, 7.35], [10.166, 1.084, 11.361], [9.621, 7.519, 11.014], [10.121, 2.34, 13.731], [5.63, 7.747, 11.994], [5.263, 8.869, 7.518], [10.404, 3.692, 11.352], [10.21, 8.49, 12.109], [6.665, 4.502, 8.666], [3.356, 9.697, 10.606], [1.778, 2.912, 9.092], [0.81, 10.486, 5.979], [1.147, 8.86, 12.712], [8.231, 9.89, 6.113], [3.131, 7.525, 14.144], [6.792, 8.041, 10.898], [4.318, 3.277, 12.617], [2.037, 9.354, 11.471], [0.596, 0.721, 8.365], [5.844, 6.573, 13.088], [1.872, 2.285, 12.438], [3.448, 6.298, 5.504], [4.139, 8.991, 5.214], [8.122, 7.308, 11.529], [4.515, 10.273, 13.372], [7.875, 2.064, 9.152], [2.056, 1.378, 8.683], [1.839, 7.401, 13.149], [9.472, 8.436, 9.631], [3.705, 1.109, 13.95], [6.467, 7.007, 9.648], [6.117, 5.143, 12.451], [9.996, 4.768, 10.25], [6.861, 2.773, 13.34], [1.498, 8.148, 5.085], [10.365, 4.466, 8.672], [0.228, 2.312, 12.235], [6.758, 9.815, 5.454], [2.825, 8.132, 7.295], [6.576, 2.986, 9.299], [8.307, 6.558, 7.965], [2.994, 7.885, 5.688], [3.869, 8.427, 9.672], [2.905, 0.442, 9.668], [5.897, 3.535, 12.35], [8.932, 0.849, 6.504], [3.643, 9.06, 14.105], [9.318, 9.075, 5.186], [3.603, 5.219, 6.765], [0.397, 2.699, 6.757], [4.455, 2.186, 7.152], [5.073, 0.924, 6.315], [6.168, 3.1, 10.837], [0.072, 6.254, 10.697], [5.297, 2.321, 8.551], [10.45, 8.149, 7.294], [1.056, 3.74, 7.866], [7.085, 9.556, 10.551], [9.045, 8.014, 8.124], [8.076, 9.159, 7.546], [2.049, 4.857, 23.506], [2.103, 3.722, 19.897], [9.044, 4.857, 23.503], [9.034, 7.785, 18.109], [4.051, 9.075, 17.723], [3.828, 5.188, 19.472], [9.835, 9.67, 17.714], [7.291, -0.249, 19.421], [9.038, 2.048, 23.562], [2.043, -0.393, 23.512], [0.295, 0.899, 23.14], [0.299, -0.355, 21.556], [8.952, 2.393, 18.414], [9.051, 8.736, 22.043], [9.049, -0.392, 23.514], [0.295, 2.371, 21.754], [3.796, 6.147, 23.138], [3.666, 4.023, 17.709], [4.341, 6.476, 13.808], [5.546, 7.297, 23.565], [7.342, 5.135, 19.467], [5.542, -0.394, 23.499], [2.295, 8.031, 18.037], [7.304, -0.36, 21.556], [2.047, 3.484, 22.035], [9.119, 3.76, 19.906], [0.39, 7.04, 17.549], [1.717, 9.385, 16.654], [7.094, 8.717, 15.425], [7.618, 3.934, 17.822], [9.042, 3.482, 22.036], [7.282, 4.893, 21.556], [0.42, 5.194, 19.414], [5.534, 2.766, 17.674], [2.052, 6.308, 19.543], [5.539, 3.487, 22.039], [2.049, 2.049, 23.563], [9.214, 6.257, 19.514], [2.046, 7.299, 23.564], [8.928, 0.941, 19.844], [1.723, 9.034, 19.667], [3.84, 1.539, 18.166], [7.301, 7.617, 21.753], [5.704, 7.354, 16.165], [5.542, 4.855, 23.517], [8.92, 8.896, 19.88], [3.784, -0.362, 21.551], [6.999, 1.51, 18.453], [5.547, 8.728, 22.035], [5.539, 2.047, 23.563], [5.568, 6.27, 19.687], [3.797, 7.614, 21.746], [7.149, 9.126, 17.593], [3.791, 0.898, 23.132], [2.135, 2.589, 18.155], [3.793, 2.361, 21.738], [5.559, 3.74, 19.684], [7.296, 6.146, 23.14], [0.299, 7.617, 21.743], [0.301, 4.894, 21.551], [7.289, 2.367, 21.744], [0.103, -0.228, 19.49], [0.299, 6.151, 23.134], [2.048, 8.735, 22.037], [3.801, 4.89, 21.554], [5.536, 7.77, 18.217], [0.538, 1.526, 18.722], [8.72, 7.63, 16.001], [7.292, 0.901, 23.134], [9.051, 7.297, 23.566], [1.732, 1.72, 16.31], [8.434, -0.324, 15.094], [9.776, 5.29, 15.225], [5.953, 10.095, 14.086], [0.245, 7.179, 15.326], [3.566, 0.246, 16.408], [8.729, 0.356, 10.023], [5.59, 1.417, 16.185], [7.386, 1.556, 14.953], [2.662, 3.668, 14.629], [7.354, 6.538, 17.951], [9.241, 2.097, 16.377], [0.032, 0.172, 15.866], [0.816, 9.561, 14.091], [5.826, 4.192, 16.059], [5.793, 8.994, 19.877], [3.836, 6.552, 17.872], [4.026, 5.307, 15.956], [7.608, 5.523, 15.95], [7.018, 6.991, 14.102], [0.392, 3.45, 15.44], [0.56, 4.032, 17.715]]}, "run_times": ["melt and quench of 2 cells with the learned potential PET-MAD, 64 runs (164 atoms): 2,638 to 8,267 s each on 4 vCPUs (AMD EPYC, Intel Xeon).", "r²SCAN relaxation, 128 runs (164 atoms): 107 to 719 s each on 16 vCPUs (AMD EPYC, Intel Xeon).", "HSE06 single point, 4 runs (164 atoms): 399 to 619 s each on 16 vCPUs (AMD EPYC, Intel Xeon)."]}